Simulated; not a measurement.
{"film": "amorphous Zn₂SiO₄", "guest": "W", "method": "Plane-wave PAW DFT in our DFT code, at Γ, in fixed periodic cells with one added atom of the guest. Many starts were proposed by a learned potential, and r²SCAN found every structure here, with a cutoff of 330 eV, coarse grids and a held total spin. Energies are single points at those structures, with a free spin and the program's search for lower electronic states, in r²SCAN, r²SCAN+rVV10 and PBEsol at 570 eV, and in HSE06 and DD-PBE0 at 510 eV. (The cutoffs are smooth, and the program's warnings quote their upper ends, 10% higher.) Another method may prefer another site, spin or path than r²SCAN's. DD-PBE0 is PBE0 with 1/ε∞ of exact exchange, here 0.32. A full shell with a wide gap was tested for a magnetic state only in r²SCAN. There is no spin–orbit coupling, and no thermal or zero-point term. A cell's highest filled and lowest empty Kohn–Sham levels are given where they lie at the guest, shifted for its images, which can put them outside the gap.", "cells": "The film is modelled by 5 periodic cells, with no surface, which were chosen from 8 for a low energy and a wide gap. They were quenched from the melt, with springs to keep hot anions from pairing: 5 by the learned potential NEP89, under 1 GPa, at a median of about 8 K/ps. The learned potential PET-MAD-S 1.6 then annealed each briefly and kept whichever of 320 or more local disturbances lowered it, and r²SCAN+rVV10 relaxed it to zero stress. This record uses 2 of them.", "check_against_measurements": "We found no measured energy of solution or charge level to check these against. Ten ions' bonds in silica, two silicate glasses and As₂Se₃ were a mean of 3.7% from those in X-ray absorption, and mostly too long, which missed our mark of 3%. The measured ions have compensating charges nearby, which these lack, and six are in a glass of another composition.", "known_errors": "Cells scatter by a median 0.14 eV, and in 10 trials another seed's first search moved the stablest energy by a mean of 0.15 eV (each about 6% of a typical one), and at worst by 0.65 eV. In cells four times as large, 9 energies at charge +1 moved by a mean of 0.02 eV (about 1%), 16 at +2 by 0.10 eV (2%), and 10 at higher charges by 0.25 eV (5%), and at worst by 0.53 eV. About a tenth of charged sites have a potential that is centred away from the guest, and can be further off. VASP's r²SCAN, at the same structures, differed from 21 energies of solution by a mean of 0.04 eV (1.5%). A search twice as hard found a site over 0.1 eV lower for 16 of 81 charges, and ended that much higher for 3. Real films have rarer and deeper sites, and other defects, than a few small cells do, and their density may differ.", "film_alone": {"atoms_in_a_cell": {"O": 64, "Si": 16, "Zn": 32}, "density_g_per_cm3": 4.56, "r²SCAN_permittivity_at_Γ_as_a_median_of_three_cells": {"static": 9.92, "optical": 3.15}, "gap_at_Γ_eV": {"r²SCAN": 2.85, "r²SCAN+rVV10": 2.79, "PBEsol": 2.27, "HSE06": 4.15, "DD-PBE0": 5.62}}, "definitions": "An energy of solution is that of moving one atom from its own crystal (bcc W, relaxed in each semilocal method on a dense mesh), or from the vacuum, to the lowest site found in a cell. Any electrons go to or from the middle of that method's gap. A real contact sets another Fermi level, and each eV higher adds the charge × 1 eV, so a negative energy needn't mean that the metal dissolves. A charge is the whole cell's, and needn't be the guest's oxidation state. Its images are corrected by Kumagai and Oba's scheme. Charges from 0 to +4 were tried. A learned potential relaxed over 100 starts in a cell, in its voids and its bonds, and at each charge r²SCAN relaxed the lowest few and some others. In cell 1 r²SCAN also started from low sites found there for Cu, Ni and Pt. In cell 2 r²SCAN also started from low sites found there for Pt, Ir and Mn. The guest replaces no atom, so a slow reaction with the film could end lower. A charge has values only if r²SCAN leaves no loose electron, hole or spin in the film in at least half of the cells, though the film's own bonds may take up or give a pair of electrons. A level under 0 or over the gap lies in a band. Two of the film's atoms count as bonded up to 0.33 Å over their covalent radii's sum, unless both are Si, Ge, B or P and they share two or more N, O or C neighbours. A bond is listed as broken or made only if their distance also changes by over 0.5 Å, and a metal's contacts with metals, Si or Ge aren't listed.", "stablest_charge_at_mid-gap": {"r²SCAN": "+3", "r²SCAN+rVV10": "+3", "PBEsol": "+3", "HSE06": "+3", "DD-PBE0": "+4"}, "its_mean_energy_of_solution_eV": {"from_its_crystal": {"r²SCAN": 0.0, "r²SCAN+rVV10": -0.21, "PBEsol": -0.3}, "from_the_free_atom": {"r²SCAN": -7.93, "r²SCAN+rVV10": -8.57, "PBEsol": -9.44, "HSE06": -8.04, "DD-PBE0": -8.15}}, "references'_moments_μB": {"the_free_atom": 6.0}, "mean_charge_levels_over_the_valence_edge_eV": {"r²SCAN": {"+4/+3": 0.89, "+3/+2": 1.9, "+2/+1": 2.5, "+1/0": 2.58}, "r²SCAN+rVV10": {"+4/+3": 0.88, "+3/+2": 1.9, "+2/+1": 2.48, "+1/0": 2.57}, "PBEsol": {"+4/+3": 0.66, "+3/+2": 1.91, "+2/+1": 2.05, "+1/0": 2.54}, "HSE06": {"+4/+3": 1.93, "+3/+2": 2.73, "+2/0": 3.55}, "DD-PBE0": {"+4/+3": 2.82, "+3/+2": 3.47, "+2/0": 4.41}}, "methods_agree_on": {"the_stablest_charge": false, "the_sign_from_its_crystal": true, "the_sign_from_the_free_atom": true}, "by_charge": {"0": {"mean_from_its_crystal_eV": {"r²SCAN": 2.71, "r²SCAN+rVV10": 2.56, "PBEsol": 2.79}, "mean_from_the_free_atom_eV": {"r²SCAN": -5.22, "r²SCAN+rVV10": -5.8, "PBEsol": -6.36, "HSE06": -4.44, "DD-PBE0": -4.28}, "r²SCAN_lowest_sites": {"cell 1": {"film's_bonds_changed": {"broken": {"Zn–O": 13}, "made": {"Zn–O": 8}}, "neighbours_Å": "O 1.93, O 1.95, O 2.02, O 2.36, Zn 2.71, O 2.75", "guest's_Bader_charge_e": 1.74, "cell's_moment_μB": 2.0, "guest's_Hirshfeld_moment_μB": 1.59, "highest_filled_level": {"over_the_film's_valence_edge_eV": 2.19, "share_on_the_guest": 0.6}}, "cell 2": {"from_its_crystal_eV": 2.05, "film's_bonds_changed": {"broken": {"Zn–O": 37}, "made": {"Zn–O": 26}}, "neighbours_Å": "O 1.84, O 1.99, O 2.07, O 2.07, O 2.09, O 2.82", "guest's_Bader_charge_e": 2.43, "cell's_moment_μB": 2.0, "guest's_Hirshfeld_moment_μB": 1.55, "highest_filled_level": {"over_the_film's_valence_edge_eV": 2.44, "share_on_the_guest": 0.58}}}}, "+2": {"mean_from_its_crystal_eV": {"r²SCAN": 0.48, "r²SCAN+rVV10": 0.3, "PBEsol": 0.47}, "mean_from_the_free_atom_eV": {"r²SCAN": -7.45, "r²SCAN+rVV10": -8.06, "PBEsol": -8.67, "HSE06": -7.38, "DD-PBE0": -7.49}, "r²SCAN_lowest_sites": {"cell 1": {"charge_correction_in_that_eV": 0.38, "film's_bonds_changed": {"broken": {"Zn–O": 16}, "made": {"Zn–O": 12}}, "neighbours_Å": "O 1.91, O 1.93, O 2.03, O 2.09, O 2.15, O 2.38", "guest's_Bader_charge_e": 2.47, "cell's_moment_μB": 2.0, "guest's_Hirshfeld_moment_μB": 1.51, "highest_filled_level": {"over_the_film's_valence_edge_eV": 2.18, "share_on_the_guest": 0.56}}, "cell 2": {"from_its_crystal_eV": -0.3, "charge_correction_in_that_eV": 0.59, "film's_bonds_changed": {"broken": {"Zn–O": 53, "Si–O": 1}, "made": {"Zn–O": 50, "Si–O": 1}}, "neighbours_Å": "O 1.90, O 1.96, O 2.07, O 2.17, O 2.18, O 2.23", "guest's_Bader_charge_e": 2.46, "cell's_moment_μB": 2.0, "guest's_Hirshfeld_moment_μB": 1.53, "highest_filled_level": {"over_the_film's_valence_edge_eV": 1.62, "share_on_the_guest": 0.6}}}}, "+3": {"mean_from_its_crystal_eV": {"r²SCAN": 0.0, "r²SCAN+rVV10": -0.21, "PBEsol": -0.3}, "mean_from_the_free_atom_eV": {"r²SCAN": -7.93, "r²SCAN+rVV10": -8.57, "PBEsol": -9.44, "HSE06": -8.04, "DD-PBE0": -8.14}, "r²SCAN_lowest_sites": {"cell 1": {"charge_correction_in_that_eV": 1.09, "film's_bonds_changed": {"broken": {"Zn–O": 18}, "made": {"Zn–O": 12}}, "neighbours_Å": "O 1.84, O 1.85, O 2.03, O 2.06, O 2.12, O 2.18", "guest's_Bader_charge_e": 2.84, "cell's_moment_μB": 1.0, "guest's_Hirshfeld_moment_μB": 0.8, "highest_filled_level": {"over_the_film's_valence_edge_eV": 0.47, "share_on_the_guest": 0.6}}, "cell 2": {"from_its_crystal_eV": -0.55, "charge_correction_in_that_eV": 1.42, "film's_bonds_changed": {"broken": {"Zn–O": 54, "Si–O": 1}, "made": {"Zn–O": 49, "Si–O": 1}}, "neighbours_Å": "O 1.84, O 1.88, O 1.98, O 2.01, O 2.09, O 2.45", "guest's_Bader_charge_e": 2.81, "cell's_moment_μB": 1.0, "guest's_Hirshfeld_moment_μB": 0.77, "highest_filled_level": {"over_the_film's_valence_edge_eV": 0.71, "share_on_the_guest": 0.6}, "lowest_empty_level": {"over_the_film's_valence_edge_eV": 1.95, "share_on_the_guest": 0.41}}}}}, "doubts": ["The cells are too small for a higher charge, which may be stabler.", "Some of these results are doubtful; see the notes after them."], "notes_on_the_results": {"doubts": ["At charge +1 in cell 1, the charge may only just stay at the guest, as it didn't in the search's first look, which can have been at another site.", "At charge +2 in cell 1, the program questions the state or energy in PBEsol (changed_orbitals).", "At charge +4 in cell 1, the program questions the state or energy in PBEsol (changed_orbitals).", "At charge +4, the cells' sites rank quite differently in DD-PBE0 than in r²SCAN, so the mean there is probably too high, and its levels unsure."]}, "run_times": ["the guest's starting places, by geometry alone, 2 runs: 6 to 7 s each on 4 vCPUs (AMD EPYC 9755).", "relaxations with a learned potential, and not DFT, 20 runs (113 atoms): 4 to 23 s each on one shared H100.", "relaxations at each charge, in r²SCAN at the searches' cutoff, in our DFT code, 2 runs (113 atoms): 252 to 326 s each on one H100.", "relaxations at each charge, in r²SCAN at the searches' cutoff, in our DFT code, 13 runs (113 atoms): 569 to 2,917 s each on 4 vCPUs (AMD EPYC, AMD EPYC 9755).", "single points in r²SCAN, then r²SCAN+rVV10, then PBEsol, with the search for lower states, in our DFT code, 12 runs (112 to 113 atoms): 65 to 469 s each on 8 vCPUs (AMD EPYC, AMD EPYC 9755).", "single points in HSE06, then DD-PBE0, with the search for lower states, in our DFT code, 2 runs (112 atoms): 13 to 15 s each on one H200.", "relaxations of the film with the guest taken out, in r²SCAN at the searches' cutoff, in our DFT code, 5 runs (112 atoms): 398 to 1,783 s each on 4 vCPUs (AMD EPYC, AMD EPYC 9755).", "single points in r²SCAN, with the search for lower states, in our DFT code, 5 runs (112 atoms): 98 to 404 s each on 8 vCPUs (AMD EPYC 9755).", "single points in HSE06, then DD-PBE0, with the search for lower states, in our DFT code, 10 runs (113 atoms): 33 to 63 s each on one H100.", "the free atom in r²SCAN, in our DFT code (1 atoms): 44 s on 8 vCPUs (AMD EPYC).", "the free atom in r²SCAN+rVV10, in our DFT code (1 atoms): 45 s on 8 vCPUs (AMD EPYC).", "the free atom in PBEsol, in our DFT code (1 atoms): 18 s on 8 vCPUs (AMD EPYC).", "the free atom in HSE06, in our DFT code (1 atoms): 46 s on 8 vCPUs (AMD EPYC).", "the free atom in DD-PBE0, in our DFT code (1 atoms): 72 s on 8 vCPUs (AMD EPYC 9755).", "the guest's own crystal, relaxed in r²SCAN, in our DFT code (1 atoms): 10 s on 8 vCPUs (AMD EPYC).", "the guest's own crystal, relaxed in r²SCAN+rVV10, in our DFT code (1 atoms): 9 s on 8 vCPUs (AMD EPYC).", "the guest's own crystal, relaxed in PBEsol, in our DFT code (1 atoms): 8 s on 8 vCPUs (AMD EPYC)."]}